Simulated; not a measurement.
{"formula": "KNa3Ag2As2", "space_group": "Pm", "property": "spin–orbit splittings at the band edges", "method": {"name": "r²SCAN with spin–orbit coupling", "program": "dft", "known_error": "In our tests on 11 semiconductors with no atom heavier than tellurium, r²SCAN's split-off energies were typically 5% under the measured ones (in Carrier and Wei, arXiv:cond-mat/0403409), while its gaps are usually too narrow, and its spin splittings have had only one test against measurement (Sakano et al., arXiv:1205.3005)."}, "notes": ["The bands, and so the gap, were made self-consistent with spin–orbit coupling, with no atom moved.", "Coordinates of k are in the reciprocal axes of the conventional cell."], "structure": {"cell": {"a": 5.791, "b": 5.686, "c": 6.108, "beta": 101.01}, "sites": [["K", "1a", 0, 0, 0], ["Na", "1a", 0.3572, 0, 0.6547], ["Na", "1b", 0.0787, 0.5, 0.3675], ["Na", "1b", 0.7156, 0.5, 0.6979], ["Ag", "2c", 0.541, 0.2517, 0.1829], ["As", "1a", 0.8035, 0, 0.4715], ["As", "1b", 0.273, 0.5, 0.8945]], "relaxed_in": "r²SCAN", "starting_structure": "a calculated one from the Open Quantum Materials Database"}, "values": {"r²SCAN_gap_without_the_coupling_eV": 0.99, "r²SCAN_gap_with_the_coupling_eV": 0.97, "valence_top_at": "zone-boundary point k = (0.5, 0, −0.5)", "conduction_bottom_at": "Γ", "valence_spin_splitting_meV": 0, "valence_spin_splitting_coefficient_α_eV_Å": "under 0.05", "conduction_spin_splitting_meV": 0, "conduction_spin_splitting_coefficient_α_eV_Å": 0.2}, "ground_state": {"method": "r²SCAN", "program": "dft", "energy_above_hull_meV_per_atom": 24, "magnetic_order": "none"}, "notes_on_the_results": {"notes": ["Without the coupling, neither edge is a threefold level that lies clear of the other bands, so no split-off energy is given.", "Spins at the valence edge: the band's two branches lie within 1 meV of each other. Near the zone-boundary point k = (0.5, 0, −0.5) they have no splitting that is linear in k, or one with a coefficient under 0.05 eV Å. The fit gives about 0.023, which is too small to be resolved here.", "Spins at the conduction edge: the band's two branches lie within 1 meV of each other. Near Γ they part by 2αk, with a linear coefficient α of 0.20 eV Å along [0 1 0] and next to nothing across it. The spins keep mostly to one axis, along [3 0 −2]. Their component along it makes up 96% of their squared length, with each direction of k weighted by its splitting squared. Rashba's pattern makes up 68% of the spins' squared length, with the same weights.", "The remaining notes are on the crystal's structure and ground state.", "At its size, the gap in r²SCAN is typically 20 to 40% too narrow, by our tests, and can be under half the real one."]}, "run_times": {"this_property": ["r²SCAN+SOC single point with band energies (8 atoms, 80 k-points, with a search for the band edges over many further k-points): 46 s on 16 vCPUs (Intel Xeon)."]}}